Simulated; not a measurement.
{"formula": "CsAu", "space_group": "Pm-3m", "property": "a calculation that gave no result", "of": "the paramagnet's gap, local moments and mass enhancement, from its d electrons' repulsion", "method": {"name": "DFT+DMFT, starting from the crystal as relaxed in r²SCAN", "program": "Quantum ESPRESSO 7.5", "settings": {"double_counting": "fixed", "kelvin": 600, "anion_u": true}, "in_general": "Dynamical mean-field theory solves open d shells' density–density repulsion by quantum Monte Carlo, without magnetic order, spin–orbit coupling or correlations between atoms. It starts from DFT, with a fixed U lowering anions' p levels. U is from linear response (±0.5 eV), and J 70% of the atom's. Gaps are mostly within 1 eV of measurement (Fe₂O₃'s is nearly doubled), γ within about threefold. Some Mott insulators stay metallic. Its bands are r²SCAN's, or PBEsol's if that loop fails, lets a d count run away or loses a high spin. In our tests its gaps on r²SCAN's and PBEsol's bands differed by up to about 0.8 eV, either way. On r²SCAN's its γ was lower in 9 of 10 metals, typically by 15%, and so further below measurement in 8. On r²SCAN's bands over a third of the high-spin oxides of Mn, Fe and Co didn't settle, and so got no values. On PBEsol's, the fluoride MnF₂'s gap is 2 to 4 eV too narrow. Quantum ESPRESSO gives the bands and U. TRIQS gives the orbitals and lattice sums, and w2dynamics the Monte Carlo, which TRIQS repeats. Our own scripts run the loop, fit the self-energy, and derive gaps, masses and γ."}, "notes": ["Its times may leave out other runs that it had begun."], "structure": {"cell": {"a": 4.274}, "sites": [["Cs", "1a", 0, 0, 0], ["Au", "1b", 0.5, 0.5, 0.5]], "relaxed_in": "r²SCAN", "starting_structure": "a measured one from the Crystallography Open Database"}, "notes_on_the_results": {"notes": ["In PBEsol without spin, the d shell of Au has under 0.25 states in the nearest 1.5 eV of the filled bands or of the empty ones. That is this method's cut-off, so it finds no open shell to correlate."]}, "run_times": {"this_calculation": ["Quantum ESPRESSO, PBEsol ground state with its orbital projections (2 atoms): 7 s on 16 vCPUs (Intel Xeon)."]}}